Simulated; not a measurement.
{"material": "amorphous Sc₀.₆Zr₀.₄O₁.₇ on 4H-SiC", "family": "amorphous insulators on GaN and silicon carbide", "design": {"channel": "4H-SiC", "host": "Sc", "guest": "Zr", "share": 0.4, "nitrogen": 0}, "what": "one cell of amorphous Sc₀.₆Zr₀.₄O₁.₇", "formula": "Sc24Zr16O68", "method": "Quenched from the melt with the learned potential PET-MAD, which also gave the vibrations, and relaxed with its cell in r²SCAN (our DFT code). The gap with vibrations is from one snapshot, so its difference from the gap at rest is noisy. A gap is at Γ. It passes over one filled level for every 20 anions, and up to as many empty ones that are spread over fewer than ten atoms. The optical permittivity is from r²SCAN in VASP.", "check_against_measurements": {"summary": "Barriers for holes were compared with 18 photoemission values from three groups, mostly of simple oxides on GaN. A change of insulator within one group's values was 0.63 eV off, against 1.03 eV for predicting no change, but among the metal oxides alone it was hardly better than predicting no change. Barriers for electrons failed the same check (1.6 eV off, no better than no change), and oxynitrides, the interface's own dipole and the other properties are unchecked.", "properties": {"barrier for holes": {"bar": "missed, with an error in a change of 0.63 eV, where 0.5 was allowed and predicting no change gives 1.03", "least_change_taken_as_resolved": "0.65 eV"}}, "failed": {"barrier for electrons": "an error in a change of 1.63 eV, against a bar of 0.50 and 1.60 for predicting no change"}}, "known_limit": "Against 12 measured cases on GaN and SiC, ten of this method's conduction edges were within about 0.8 eV, as often high as low. MgO's was about 3 eV too low, and that of an oxide of Al and Ti 1.5 eV too high. So a change in the barrier for electrons between insulators was no better than predicting none.", "caveats": ["By our own rule, a cell is partly crystallised if its cations' strongest Bragg peak is over half a perfect crystal's. Glassy ones have 0.15 to 0.4 of it, and some lie between.", "The hybrid's gaps of these glasses can miss those of real films by about 2 eV either way. Silica's is 9.9 eV against a measured 8.9 (Afanas'ev and Stesmans, 2000), and MgO's barriers on GaN are 2.3 eV for holes and 0.1 for electrons, against a measured 1.2 and 2.8 (Supardan and colleagues, 2019)."], "quench_ps": 13.8, "partly_crystallised": false, "density_g_cm3": 4.401, "optical_permittivity_zz": 4.314, "gap_ev": {"r2scan": 4.311, "hse06": 5.419, "dielectric_dependent_pbe0": 6.01, "dielectric_dependent_pbe0_with_vibrations": 5.624}, "cations": {"Sc": {"anions_around": 6.042, "median_bond_angstrom": 2.113}, "Zr": {"anions_around": 6.562, "median_bond_angstrom": 2.129}}, "largest_force_left_ev_angstrom": 0.038, "structure_from_learned_potential": {"lattice_angstrom": [[11.11, 0.0, 0.0], [0.0, 11.11, 0.0], [0.0, 0.0, 11.11]], "sites_fractional": [["O", 0.9265, 0.3103, 0.2644], ["Sc", 0.787, 0.0275, 0.1083], ["O", 0.3198, 0.2665, 0.5937], ["O", 0.8447, 0.1664, 0.013], ["Sc", 0.8771, 0.5506, 0.0475], ["Sc", 0.4165, 0.3918, 0.9232], ["O", 0.5775, 0.6934, 0.8915], ["O", 0.4533, 0.0995, 0.3703], ["Sc", 0.6719, 0.0674, 0.7128], ["O", 0.7385, 0.1678, 0.2606], ["O", 0.8446, 0.8852, 0.0241], ["Zr", 0.8182, 0.0527, 0.3875], ["Sc", 0.4752, 0.2398, 0.4787], ["O", 0.4924, 0.2344, 0.8952], ["O", 0.3541, 0.7308, 0.7142], ["O", 0.8315, 0.4494, 0.4294], ["Sc", 0.7591, 0.7723, 0.9103], ["Sc", 0.5792, 0.5851, 0.066], ["O", 0.6001, 0.4411, 0.9385], ["O", 0.9904, 0.0141, 0.4551], ["O", 0.0344, 0.232, 0.6734], ["O", 0.4235, 0.5175, 0.7956], ["O", 0.6152, 0.0796, 0.0396], ["O", 0.6249, 0.5039, 0.2222], ["O", 0.5025, 0.0228, 0.7994], ["Sc", 0.6051, 0.5515, 0.7863], ["Zr", 0.9232, 0.8938, 0.6202], ["O", 0.3463, 0.1416, 0.1201], ["O", 0.747, 0.7394, 0.3491], ["O", 0.2628, 0.6609, 0.0008], ["O", 0.1741, 0.5879, 0.246], ["O", 0.2875, 0.1124, 0.8726], ["O", 0.17, 0.9107, 0.0554], ["Sc", 0.368, 0.935, 0.3779], ["Zr", 0.6741, 0.265, 0.9805], ["Zr", 0.2114, 0.5058, 0.0853], ["O", 0.922, 0.4383, 0.6861], ["O", 0.9076, 0.9701, 0.2368], ["O", 0.1969, 0.479, 0.6785], ["O", 0.9776, 0.7069, 0.0546], ["Zr", 0.0364, 0.4525, 0.2905], ["O", 0.1662, 0.7838, 0.8195], ["Sc", 0.9222, 0.6155, 0.7347], ["Zr", 0.2451, 0.6018, 0.8138], ["O", 0.394, 0.4594, 0.0947], ["O", 0.2928, 0.0252, 0.6147], ["O", 0.0794, 0.7696, 0.5729], ["O", 0.2354, 0.8373, 0.2777], ["Zr", 0.0377, 0.8361, 0.9398], ["Sc", 0.1348, 0.1171, 0.5578], ["O", 0.3461, 0.3288, 0.3613], ["Zr", 0.2109, 0.8624, 0.659], ["Sc", 0.5608, 0.1006, 0.2249], ["Sc", 0.0803, 0.9613, 0.287], ["O", 0.0266, 0.4565, 0.0781], ["O", 0.2115, 0.0623, 0.3784], ["Sc", 0.6728, 0.7822, 0.5207], ["Zr", 0.1626, 0.7011, 0.401], ["O", 0.5687, 0.2792, 0.1507], ["Sc", 0.874, 0.7749, 0.193], ["O", 0.7941, 0.3816, 0.0787], ["O", 0.0581, 0.5666, 0.8415], ["Zr", 0.9275, 0.3307, 0.5403], ["Zr", 0.4385, 0.0701, 0.9724], ["O", 0.8193, 0.1988, 0.4968], ["O", 0.4466, 0.9254, 0.2067], ["O", 0.7583, 0.9421, 0.5206], ["Zr", 0.3256, 0.8102, 0.1074], ["Sc", 0.2387, 0.4103, 0.5184], ["O", 0.5907, 0.6205, 0.6131], ["O", 0.2344, 0.4298, 0.9131], ["Sc", 0.3887, 0.1434, 0.7135], ["O", 0.3112, 0.5744, 0.4685], ["O", 0.0064, 0.7765, 0.3321], ["O", 0.8522, 0.0313, 0.7108], ["Sc", 0.8771, 0.6304, 0.4183], ["Sc", 0.9703, 0.2761, 0.0908], ["Zr", 0.5068, 0.8391, 0.7948], ["Sc", 0.4793, 0.4009, 0.2494], ["Sc", 0.5929, 0.7931, 0.2461], ["Sc", 0.1527, 0.0921, 0.9916], ["O", 0.8973, 0.5715, 0.2378], ["O", 0.0959, 0.1275, 0.1674], ["O", 0.0514, 0.5544, 0.4457], ["O", 0.4091, 0.8861, 0.9596], ["Sc", 0.0817, 0.3847, 0.791], ["O", 0.0521, 0.2519, 0.9237], ["O", 0.6815, 0.8851, 0.7968], ["Zr", 0.2493, 0.2001, 0.2604], ["O", 0.5251, 0.851, 0.6146], ["O", 0.8383, 0.714, 0.5818], ["O", 0.0923, 0.3153, 0.4484], ["O", 0.9193, 0.7967, 0.7944], ["Sc", 0.922, 0.1466, 0.8278], ["O", 0.019, 0.014, 0.9075], ["O", 0.725, 0.6936, 0.0929], ["O", 0.5474, 0.1636, 0.6202], ["O", 0.5924, 0.3355, 0.3855], ["Zr", 0.4313, 0.6849, 0.5478], ["O", 0.5107, 0.774, 0.404], ["O", 0.1718, 0.3515, 0.199], ["Zr", 0.7422, 0.3624, 0.2773], ["O", 0.7359, 0.2076, 0.816], ["O", 0.0775, 0.9842, 0.6695], ["O", 0.6785, 0.9557, 0.2539], ["O", 0.292, 0.81, 0.4962], ["O", 0.7939, 0.5925, 0.8604], ["O", 0.4682, 0.6985, 0.1468]]}, "structure_after_r2scan": {"lattice_angstrom": [[11.161, 0.016, 0.043], [0.016, 11.232, -0.021], [0.043, -0.021, 10.915]], "sites_fractional": [["O", 0.9276, 0.3158, 0.2697], ["Sc", 0.7904, 0.0306, 0.1066], ["O", 0.343, 0.2786, 0.6075], ["O", 0.8453, 0.1716, 0.0135], ["Sc", 0.8801, 0.5517, 0.0482], ["Sc", 0.418, 0.3908, 0.9168], ["O", 0.5762, 0.6928, 0.8924], ["O", 0.4417, 0.1059, 0.3628], ["Sc", 0.6762, 0.0575, 0.7047], ["O", 0.7409, 0.1681, 0.2635], ["O", 0.8392, 0.8855, 0.0224], ["Zr", 0.8207, 0.0506, 0.3901], ["Sc", 0.4784, 0.2402, 0.4799], ["O", 0.4917, 0.2315, 0.8952], ["O", 0.3527, 0.7304, 0.716], ["O", 0.8177, 0.4457, 0.4379], ["Sc", 0.758, 0.7697, 0.9077], ["Sc", 0.5797, 0.5843, 0.0662], ["O", 0.6004, 0.4393, 0.9333], ["O", 0.9837, 0.0054, 0.4694], ["O", 0.0336, 0.2286, 0.6709], ["O", 0.4244, 0.5199, 0.7929], ["O", 0.6175, 0.0795, 0.0403], ["O", 0.6241, 0.5024, 0.2235], ["O", 0.513, 0.0186, 0.8008], ["Sc", 0.6046, 0.5536, 0.7833], ["Zr", 0.9217, 0.8901, 0.6229], ["O", 0.3394, 0.1433, 0.1142], ["O", 0.7463, 0.7456, 0.3517], ["O", 0.265, 0.6584, 0.0041], ["O", 0.172, 0.588, 0.2479], ["O", 0.2918, 0.101, 0.867], ["O", 0.1626, 0.9143, 0.0713], ["Sc", 0.3661, 0.9373, 0.3796], ["Zr", 0.674, 0.2655, 0.9763], ["Zr", 0.2157, 0.5018, 0.0875], ["O", 0.9256, 0.4372, 0.6893], ["O", 0.912, 0.975, 0.2353], ["O", 0.1965, 0.4795, 0.6791], ["O", 0.9728, 0.7097, 0.0552], ["Zr", 0.0385, 0.4574, 0.2921], ["O", 0.1663, 0.7846, 0.8272], ["Sc", 0.9254, 0.6151, 0.7335], ["Zr", 0.2446, 0.603, 0.8151], ["O", 0.3988, 0.4604, 0.0926], ["O", 0.2868, 0.026, 0.6062], ["O", 0.0788, 0.7676, 0.5797], ["O", 0.2457, 0.8329, 0.2768], ["Zr", 0.0332, 0.8407, 0.9428], ["Sc", 0.1186, 0.101, 0.5575], ["O", 0.3479, 0.3283, 0.3636], ["Zr", 0.2109, 0.8617, 0.6629], ["Sc", 0.5658, 0.1, 0.2273], ["Sc", 0.0923, 0.9561, 0.2555], ["O", 0.0284, 0.4575, 0.0814], ["O", 0.2039, 0.057, 0.3703], ["Sc", 0.6675, 0.7898, 0.528], ["Zr", 0.1552, 0.7044, 0.4015], ["O", 0.5722, 0.2777, 0.1514], ["Sc", 0.8713, 0.7791, 0.1974], ["O", 0.7949, 0.3842, 0.0768], ["O", 0.0585, 0.5661, 0.8444], ["Zr", 0.93, 0.3319, 0.5395], ["Zr", 0.4417, 0.0676, 0.973], ["O", 0.8276, 0.196, 0.5001], ["O", 0.4504, 0.9294, 0.2026], ["O", 0.7521, 0.9484, 0.5287], ["Zr", 0.3292, 0.807, 0.1061], ["Sc", 0.2501, 0.4082, 0.521], ["O", 0.5875, 0.6309, 0.613], ["O", 0.236, 0.4293, 0.9129], ["Sc", 0.3924, 0.1339, 0.7083], ["O", 0.3085, 0.5749, 0.4677], ["O", 0.0155, 0.7862, 0.3192], ["O", 0.8542, 0.0236, 0.7226], ["Sc", 0.8587, 0.6192, 0.4216], ["Sc", 0.9725, 0.2779, 0.0924], ["Zr", 0.5052, 0.8358, 0.7913], ["Sc", 0.4809, 0.399, 0.2492], ["Sc", 0.595, 0.7969, 0.2423], ["Sc", 0.1559, 0.0976, 0.9891], ["O", 0.8922, 0.5715, 0.2403], ["O", 0.0952, 0.136, 0.1642], ["O", 0.0353, 0.5652, 0.446], ["O", 0.4063, 0.8857, 0.9554], ["Sc", 0.083, 0.3863, 0.7916], ["O", 0.0561, 0.2518, 0.9234], ["O", 0.6825, 0.8657, 0.7723], ["Zr", 0.2505, 0.2001, 0.2622], ["O", 0.5096, 0.8581, 0.6078], ["O", 0.8361, 0.716, 0.5834], ["O", 0.0966, 0.3294, 0.449], ["O", 0.9207, 0.7927, 0.7986], ["Sc", 0.9214, 0.1472, 0.8285], ["O", 0.0174, 0.0176, 0.9164], ["O", 0.7211, 0.6968, 0.0958], ["O", 0.5515, 0.1461, 0.6096], ["O", 0.5931, 0.3359, 0.3874], ["Zr", 0.427, 0.6878, 0.5416], ["O", 0.5105, 0.7751, 0.4006], ["O", 0.1767, 0.3536, 0.2012], ["Zr", 0.742, 0.3615, 0.276], ["O", 0.7354, 0.2044, 0.8118], ["O", 0.0763, 0.9784, 0.6814], ["O", 0.6827, 0.9578, 0.2563], ["O", 0.288, 0.8098, 0.4964], ["O", 0.7941, 0.5933, 0.8603], ["O", 0.4698, 0.6999, 0.147]]}, "run_times": ["r²SCAN and HSE06 on the channel's crystal in our DFT code (8 atoms): 8 s on 16 vCPUs (Intel Xeon).", "melt, quench and vibrations of the glass with PET-MAD, 6 runs (108 atoms): 1,836 to 2,384 s each on 4 vCPUs (AMD EPYC).", "r²SCAN relaxation of the glass in our DFT code, 6 runs (108 atoms): 117 to 609 s each on 16 vCPUs (AMD EPYC, Intel Xeon).", "levels of the glass in our DFT code, once with HSE06 and twice with dielectric-dependent PBE0, 6 runs (108 atoms): 247 to 283 s each on 16 vCPUs (AMD EPYC).", "melt and quench of the insulator on the channel with PET-MAD, 10 runs (280 atoms): 888 to 2,321 s each on 16 vCPUs (AMD EPYC, Intel Xeon).", "r²SCAN relaxation of the stack in our DFT code, 10 runs (376 atoms): 186 to 505 s each on 16 vCPUs (AMD EPYC, Intel Xeon)."]}